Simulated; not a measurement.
{"formula": "Ca2PdInO6", "space_group": "P2_1/c", "property": "orbital make-up of the electronic states", "method": {"name": "r²SCAN, with Löwdin's projections of the states", "program": "our DFT code", "known_error": "In our tests on 61 crystals, our DFT code and VASP agreed within 0.05 eV on a centre and 1 point on a share nine times in ten, but another choice of orbitals often changes a share by 10 to 60% of itself, and typically moves a centre by 0.1 eV, or by 0.3 for an early metal's d and 0.7 for a metal's p."}, "notes": ["Our DFT code projects the states on free atoms' orbitals, made orthogonal by Löwdin's method, and our own script averages over energy, so counts and shares are approximate.", "A shell's centre is the mean energy of the middle 80% of its filled states, over all its element's atoms, and its marks are the means around their 10% and 90% points. Its count includes its share of the bonds, so a formally empty shell has one too.", "What a shell has below the lowest energy that is counted, as in the 2s bands of N, O and F, is left out, so its count can be short.", "Energies are from the Fermi level, and states are counted down to −12 eV, or −17 for In 5s. A shell may have gaps between its marks, so its centre is a mean and needn't be a level. Weight in a distant band can pull a mark far out, and the centre too.", "Densities of states are of both spins, and are converged to about 5%, except beside narrow peaks and in dips. Those at the Fermi level are averaged over about 0.1 eV, so beside a steep edge they take in its tail.", "The rest of the states lies in shells that aren't named, such as most elements' outer s, or in no orbital, as between the atoms. Most metals' empty p shells aren't projected on, so their neighbours' counts and shares take in part of that weight.", "The empty d shell of Ca is projected on for the shares, and not for the counts.", "The d shell of Ca is wide enough to take in part of the neighbours' states, so its weight at the Fermi level can be too high.", "These states are calculated without spin–orbit coupling, which would split In 5p.", "The remaining notes are on the crystal's structure and ground state.", "Without a U, r²SCAN can turn an insulating oxide or halide with moments into a metal.", "r²SCAN can give a metal moments that are too large, or that the real one lacks, and can choose the wrong order."], "structure": {"cell": {"a": 5.478, "b": 5.696, "c": 9.503, "beta": 124.74}, "sites": [["Ca", "4e", 0.2332, 0.0626, 0.7501], ["Pd", "2a", 0, 0, 0], ["In", "2d", 0.5, 0, 0.5], ["O", "4e", 0.1225, 0.2101, 0.4399], ["O", "4e", 0.2386, 0.6897, 0.4443], ["O", "4e", 0.3505, 0.0409, 0.2396]], "relaxed_in": "r²SCAN", "starting_structure": "a calculated one from the Alexandria database"}, "values": {"filled_shells": {"Pd 4d": {"electrons_per_atom": 7.7, "centre_eV": -4.02, "lower_mark_eV": -5.7, "upper_mark_eV": -0.5}, "In 5s": {"electrons_per_atom": 0.5, "centre_eV": -5.27, "lower_mark_eV": -6.5, "upper_mark_eV": -2.0}, "In 5p": {"electrons_per_atom": 0.7, "centre_eV": -3.34, "lower_mark_eV": -5.5, "upper_mark_eV": -1.2}, "O 2p": {"electrons_per_atom": 5.0, "centre_eV": -2.01, "lower_mark_eV": -4.9, "upper_mark_eV": -0.5}}, "states_at_the_fermi_level_per_eV_per_atom": 0.47, "mean_states_per_eV_per_atom_in_ranges_from_the_fermi_level": {"−1.5 to 0 eV": 1.09, "−0.3 to 0 eV": 0.68, "0 to 0.3 eV": 0.3, "0 to 1.5 eV": 0.067}, "shares_at_the_fermi_level_percent": {"O 2p": 71, "Pd 4d": 23, "Ca 3d": 2, "the rest": 3}, "states_at_the_fermi_level_per_eV_per_atom_of_its_element": {"Ca 3d": 0.052, "Pd 4d": 1.09, "In 5s": 0.008, "In 5p": 0.016, "O 2p": 0.56}}, "ground_state": {"method": "r²SCAN", "program": "our DFT code", "energy_above_hull_meV_per_atom": 85, "magnetic_order": "ferromagnetic"}, "notes_on_the_results": {"notes": ["Within 1.5 eV of the Fermi level the density of states, per eV and atom and averaged over about 0.1 eV, is highest (1.40) at −0.80 eV. It stays above half of that from −1.88 to −0.18 eV, which reaches beyond those 1.5 eV. Within 1.5 eV of the Fermi level it is lowest (0.000) at +1.10 eV."]}, "run_times": {"this_property": ["Our DFT code, r²SCAN single point with density of states, 2 runs (20 atoms, 210 k-points, 1,296-point k-mesh for the density of states, spin-polarised): 1.9 to 2.1 min each on 16 vCPUs (AMD EPYC).", "Of these, the runs added for the analysis of the shells (methods run: r²SCAN) used 34 vCPU-minutes.", "Of these, the runs added for the analysis of the Fermi level (methods run: r²SCAN) used 30 vCPU-minutes.", "A calculation may also rest on runs that weren't added for it."]}}